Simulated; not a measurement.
{"fragment": "Br", "formula": "Br", "face": "HfSi(210)", "about": "Part of a network of reactions for the thermal atomic layer deposition of HfSi on itself. The slab was cut from the crystal at rev-vdW-DF2's lattice (a = 6.878, b = 3.778, c = 5.234 Å), and is 6.0 Å thick, with its lowest 42% of atoms held and Si outermost. In rev-vdW-DF2 it had the lowest surface energy of 39 endings of 9 low-index faces that aren't polar, each in its smallest cell, at chemical potentials midway between those of the film's equilibria with its two neighbouring solids. In rev-vdW-DF2's tests of this slab with Cl, CO and an adatom, a finer k-mesh than the energies' moved an energy of adsorption by up to 0.004 eV (0.2%), a wider cell (where the site was the same) by 0.009 eV (0.5%), and more held layers by 0.07 eV (4.1%), where the percentages are of those energies' mean size.", "method": "Plane-wave PAW DFT. rev-vdW-DF2 made the structures and vibrations, from starts that learned potentials proposed, and r²SCAN+rVV10, optB88-vdW and RPBE are single points on those structures. optB88-vdW is close kin to rev-vdW-DF2, so their agreement shows little, and RPBE has no dispersion, so it binds large fragments too weakly. A star marks what is adsorbed. Each fragment is alone in its cell on a clean face, where a film that grows is crowded and rough. Energies are electronic, with no zero-point energy unless they say so. The slab is Hf24Si24, with its lowest 20 atoms held, in a cell of 1.07 nm² by 22.5 Å, with a dipole correction. Its k-mesh is 2×2 shifted for structures and 3×3 for energies, which are extrapolated from a Gaussian smearing of 0.2 eV. Each energy had a search for lower electronic states. rev-vdW-DF2's also tested for a magnet, and the other methods have spin only where it found one. Free molecules and solids were relaxed in rev-vdW-DF2 too, in cells and meshes of their own, and each method has one cutoff for them and the slab. Atoms count as bonded within 1.22 times the sum of their covalent radii plus 0.1 Å, and hollows of different stacking aren't told apart. Wavenumbers are with the slab held still, so by the reduced mass the stretch of a bond to one of its atoms is too low, by up to about half where that atom is much the lighter.", "search": "The learned potential PET-MAD relaxed 32 starts, which were made by docking it at random sites. Another learned potential relaxed 48 more starts. DFT relaxed 3 of the proposed structures.", "known_errors": ["Against 9 binding energies of H, O and small molecules on Ru, Rh and Ir, derived from measurements, the mean absolute error was 0.33 eV (29% of the mean size) in rev-vdW-DF2, 0.49 (43%) in r²SCAN+rVV10, 0.33 (29%) in optB88-vdW and 0.29 (25%) in RPBE. In rev-vdW-DF2, all of them were too strong. RPBE's error is mostly that of NH₃ and two alkanes, which it binds too weakly or not at all. In rev-vdW-DF2, 7 differences between them of over 0.2 eV (0.61 on average) were 25% off, and 100% had the right sign. So rev-vdW-DF2 missed our pass mark (0.2 eV and 25%, with differences under 50% off and 85% right in sign). Trends between faces are barely tested. No measured case had a halogen, a precursor or a large ligand, or was on Mo or a compound.", "A random 75 early fragments were searched again, about three times as hard and from another seed. In rev-vdW-DF2 that found a state over 0.1 eV lower (3% of a mean formation energy) in 6 of them, by at most 0.8 eV. The larger ones among them had had about 50 to 65 starts on PET-MAD, where later ones have 112."], "adsorption_energy_eV": {"reaction": "Br(g) → Br*", "unpaired_electrons_in_the_gas": 1, "rev-vdW-DF2": -3.51, "r²SCAN+rVV10": -3.6, "optB88-vdW": -3.55, "RPBE": -3.09, "range": "0.51 eV, 15% of their mean size (0.09 eV without RPBE)", "signs": "agree"}, "formation_energy_eV": {"reaction": "HBr(g) → Br* + 0.5 H2(g)", "rev-vdW-DF2": -1.83, "r²SCAN+rVV10": -1.91, "optB88-vdW": -1.93, "RPBE": -1.5, "range": "0.43 eV, 24% of their mean size (0.10 eV without RPBE)", "signs": "agree"}, "desorption": {"about": "Whole, by detailed balance with an ideal gas, assuming that every collision sticks with no barrier, on 15 sites a nm². It may react sooner. The adsorbate's atoms vibrate harmonically on a rigid slab, with imaginary modes and those under 50 cm⁻¹ raised to that, which understates the entropy of what is loosely bound.", "°C": [200, 300, 400], "rev-vdW-DF2_zero_point_change_on_adsorbing_eV": 0.02, "free_energy_of_adsorption_at_10_Pa_eV": {"rev-vdW-DF2": [-2.54, -2.34, -2.14], "r²SCAN+rVV10": [-2.62, -2.42, -2.22], "optB88-vdW": [-2.58, -2.38, -2.18], "RPBE": [-2.12, -1.92, -1.72]}, "log10_rate_constant_per_s": {"rev-vdW-DF2": [-23.1, -16.6, -12.1], "r²SCAN+rVV10": [-24.0, -17.4, -12.8], "optB88-vdW": [-23.5, -17.0, -12.4], "RPBE": [-18.6, -12.9, -9.0], "range": [5.4, 4.5, 3.8], "range_without_RPBE": [0.9, 0.8, 0.7]}}, "in_rev-vdW-DF2": {"bonded": "Br to 1 Hf", "bonds_to_the_slab_Å": {"Br1–Hf(s)": [2.53]}, "bader_charge_e": -0.58, "work_function_eV": {"clean": 4.4, "with_it": 4.91}, "d_band_centre_of_the_bonded_atoms_when_clean_eV": 1.36, "largest_move_of_a_slab_atom_Å": 0.28, "wavenumbers_cm-1": "33 47 183", "poses_and_their_eV_above_it_on_the_structures_mesh": [["Br to 1 Hf", 0.0], ["Br to 2 Hf", 0.16], ["Br to 2 Hf", 0.25]], "structure_Å": "Br1 0.00 0.00 2.37; Hf(s) 0.20 -0.20 -0.15"}, "run_times": ["a search for a fragment's poses with the learned potential PET-MAD (49 atoms): 32 s on 16 vCPUs (AMD EPYC).", "relaxations with a learned potential, and not DFT (49 atoms): 2 s on one shared H100.", "rev-vdW-DF2 relaxation of a slab, 4 runs (48 to 49 atoms): 32 to 69 s each on 16 vCPUs (AMD EPYC, Intel Xeon).", "rev-vdW-DF2 single point on a slab, with a search for lower electronic states, 3 runs (48 to 49 atoms): 25 to 365 s each on 16 vCPUs (Intel Xeon).", "r²SCAN+rVV10 single point on a slab, with a search for lower electronic states, 2 runs (48 to 49 atoms): 87 to 90 s each on 16 vCPUs (AMD EPYC).", "optB88-vdW single point on a slab, with a search for lower electronic states, 2 runs (48 to 49 atoms): 43 to 50 s each on 16 vCPUs (AMD EPYC, Intel Xeon).", "RPBE single point on a slab, with a search for lower electronic states, 2 runs (48 to 49 atoms): 24 to 28 s each on 16 vCPUs (AMD EPYC).", "rev-vdW-DF2 force constants of an adsorbate by finite differences in the DFT code (49 atoms): 167 s on 16 vCPUs (Intel Xeon)."]}